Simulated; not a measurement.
{"formula": "BaBiO3", "space_group": "Fm-3m", "property": "plasma frequency and Fermi velocity", "method": {"name": "r²SCAN", "program": "The DFT code and BoltzTraP2 26.3.1", "known_error": "In our tests on 28 metals, its plasma frequencies missed the measured ones by 13% in the median and were mostly too high, most of all in the magnets Fe and FeSn, at 1.7 and 2.6 times the measured."}, "notes": ["BoltzTraP2 interpolated the bands from 120 irreducible k-points. The sums over the Fermi surface are at 300 K, without spin–orbit coupling. The plasma frequency is Drude's, unscreened. All electrons are taken to have one mean free path λ, which isn't calculated. Correlations that make electrons heavier are left out."], "caution": "Some of these results are doubtful; see the notes after them.", "structure": {"cell": {"a": 8.742}, "sites": [["Ba", "8c", 0.25, 0.25, 0.25], ["Bi", "4a", 0, 0, 0], ["Bi", "4b", 0.5, 0.5, 0.5], ["O", "24e", 0.2418, 0, 0]], "relaxed_in": "r²SCAN", "starting_structure": "a calculated one from the Materials Project"}, "values": {"plasma_frequency_eV": 0.5, "rms_fermi_velocity_1e5_m_per_s": 2.56, "resistivity_times_mean_free_path_1e-16_ohm_m2": 571}, "ground_state": {"method": "r²SCAN", "program": "dft", "energy_above_hull_meV_per_atom": 21, "magnetic_order": "none"}, "notes_on_the_results": {"notes": ["In this method it has few carriers, whose number rests on a slight overlap of the bands, so these figures are only rough.", "The remaining notes are on the crystal's structure and ground state.", "The crystal lies 21 meV per atom above another structure of this formula, a measured one (COD 2100570) in space group C2/m.", "The ground state's bands, in r²SCAN, touch or overlap only slightly, and that functional can close a real gap."]}, "run_times": {"this_property": ["r²SCAN single point with band energies, 2 runs (10 atoms, 7×7×7 k-mesh): 14 s (bands at 22 k-points) and 14 s (bands at 56 k-points) on 4 vCPUs (AMD EPYC).", "r²SCAN single point with band energies, 3 runs (10 atoms, 7×7×7 k-mesh): from 4 s (bands at 120 k-points) to 7 s (bands at 320 k-points) on 16 vCPUs (AMD EPYC), summing to 16 s.", "BoltzTraP2, band interpolation and Boltzmann transport, 3 runs (10 atoms, 2 bands): from 4 s (120 irreducible k-points) to 5 s (56 irreducible k-points) on 4 vCPUs (AMD EPYC), summing to 14 s.", "Together these used 7.1 vCPU-minutes."]}}